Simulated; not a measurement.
{"formula": "Sc2In3UTe6", "space_group": "C2/m", "property": "magnetic ground state among collinear orders", "method": {"name": "r²SCAN+rVV10", "program": "dft", "known_error": "On compounds of Ce, Yb and the actinides in our tests, it told rightly whether a magnet has a net moment or is an antiferromagnet in 29 of 41, and gave moments to 30 of 43 that have no magnetic order. Its competing phases and elements may have used any of our builds. Put on one zero, their energies agreed within 0.13 meV per atom in nine of ten, but about one magnetic run in fifty ended in another state."}, "notes": ["The moments are spins alone, and a site's is that within a sphere whose radius is about 0.4 of its atom's shortest bond.", "The values with spin–orbit coupling rest on a further run, with no atom moved and the spins started along c. All the others leave it out. A small change in an actinide's spin doesn't show that the coupling matters little.", "The polarisation is averaged over about 0.1 eV.", "A partly filled 5f shell has several states in r²SCAN, and a calculation can end in one that is up to 0.1 eV per atom above the lowest, with another gap and another ranking of the magnetic orders. In our tests, r²SCAN's volumes for metals with moments on uranium ran from 4% too small to 7% too large.", "The moments on uranium are the spins alone, without the orbital moment, which opposes the spin and is usually as large or larger. The real moments on uranium, and their order, may be quite different, and in many such metals they vanish.", "DFT can miss strong correlation in the 5f bands of uranium, so the real states at the Fermi level may be quite different.", "r²SCAN+rVV10 can give a metal moments that are too large, or that the real one lacks, and can choose the wrong order."], "caution": "Some of these results are doubtful; see the notes after them.", "values": {"magnetic_order": "ferromagnetic", "kind_of_order_is_decided_in_this_method": false, "net_moment_μB_per_formula_unit": 3.01, "magnetisation_T": 0.092, "site_moments_μB": {"Sc": 0.04, "U": 2.7}, "spin_polarisation_at_fermi_level_percent": 72, "with_spin_orbit": {"sizes_of_spin_moments_μB": {"U": 2.56}, "net_spin_moment_μB_per_formula_unit": 2.89}, "without_it_on_the_same_k_points": {"sizes_of_spin_moments_μB": {"U": 2.7}, "net_spin_moment_μB_per_formula_unit": 3.0}, "list_of_orders": [{"order": "spins opposed in half of the U–U pairs at 7.41 Å and none at 8.36 Å", "energy_meV_per_magnetic_atom": -11.8}, {"order": "spins opposed in half of the U–U pairs at 7.41 Å and all at 8.36 Å", "energy_meV_per_magnetic_atom": -10.0}, {"order": "spins opposed in none of the U–U pairs at 7.41 Å and all at 8.36 Å", "energy_meV_per_magnetic_atom": -0.8}, {"order": "parallel spins", "energy_meV_per_magnetic_atom": 0}, {"order": "spins opposed in all of the U–U pairs at 7.41 Å and none at 8.36 Å", "energy_meV_per_magnetic_atom": 0.7}]}, "structure": {"cell": {"a": 7.446, "b": 12.851, "c": 8.345, "beta": 107.23}, "sites": [["Sc", "4g", 0, 0.1676, 0], ["In", "2c", 0, 0, 0.5], ["In", "4h", 0, 0.34, 0.5], ["U", "2b", 0, 0.5, 0], ["Te", "4i", 0.2184, 0, 0.2115], ["Te", "8j", 0.2485, 0.3245, 0.2186]], "relaxed_in": "r²SCAN+rVV10", "starting_structure": "a calculated one from the Alexandria database"}, "ground_state": {"method": "r²SCAN+rVV10", "program": "dft", "energy_above_hull_meV_per_atom": 50}, "notes_on_the_results": {"notes": ["By their coarse meshes of k-points, the list's energies can be several meV off.", "The magnetic order is undecided, since the lowest states are too close to rank with confidence. One of them has opposed spins and no net moment, and the values are for another.", "This is the lowest state found from seven collinear starts. The list's distances and energies, per U, are from rougher runs with fewer k-points, on the structure to which parallel spins first relaxed. With the two compared states relaxed and with the full k-points, the best other state lies 0.2 meV per U higher. The list leaves out further states, from +0.8 up.", "Parallel spins gain 11.2 meV per U by a distortion that changes the crystal's symmetry, to which an opposed order led, and the comparison allows for that. Much of that gain may come from another filling of the f orbitals, and not from the atoms' moves.", "The ground state's bands, in r²SCAN+rVV10, touch or overlap only slightly, and that functional can close a real gap."]}}